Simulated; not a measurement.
{"formula": "Na3MnH6", "space_group": "Fm-3m", "property": "band gap", "method": {"name": "HSE06, without phonons or spin–orbit coupling", "program": "dft", "known_error": "In our tests on 44 magnetic insulators of 3d metals, HSE06 missed the measured gap, mostly an edge of absorption, by 0.7 eV on average, and was usually too wide."}, "notes": ["The least direct gap is taken within one spin.", "HSE06's band edges were sought on its k-mesh, at points where the ground state's bands lie at or near their edges, and where its own levels pointed to a narrower gap. So a place that symmetry doesn't fix is usually taken from those bands, and is only rough.", "Coordinates of k are in the reciprocal axes of the conventional cell.", "The remaining notes are on the crystal's structure and ground state.", "r²SCAN can choose the wrong magnetic order, or give one to a crystal that really has none."], "caution": "The crystal's structure or ground state is in some doubt; see the notes after the results.", "values": {"band_gap_eV": 2.49, "gap_type": "between opposite spins", "valence_top_at": "near k = (0.7, 0.5, 0.17)", "conduction_bottom_at": "X", "least_direct_gap_eV": 2.76, "least_direct_gap_at": "X"}, "structure": {"cell": {"a": 7.525}, "sites": [["Na", "4a", 0, 0, 0], ["Na", "8c", 0.25, 0.25, 0.25], ["Mn", "4b", 0.5, 0.5, 0.5], ["H", "24e", 0.2826, 0, 0]], "relaxed_in": "r²SCAN", "starting_structure": "a calculated one from the Alexandria database"}, "ground_state": {"method": "r²SCAN", "program": "dft", "energy_above_hull_meV_per_atom": 14, "band_gap_eV": 0.79, "magnetic_order": "ferromagnetic", "kind_of_order_is_decided_in_this_method": false}, "notes_on_the_results": {"notes": ["The valence top is in the minority spin, and the conduction bottom in the other.", "Another state of the electrons lies only 0.1 meV per atom below this one in HSE06, and has a gap of about 2.2 eV, so the result hangs on a very small difference in energy.", "The remaining notes are on the crystal's structure and ground state.", "A distortion to a lower symmetry strains the crystal by up to 1.0% and shifts atoms by up to 0.04 Å, which is averaged out in the structure that is given."]}, "run_times": {"this_property": ["HSE06 single point with band energies (10 atoms, 4×4×4 k-mesh, bands at 2 k-points, spin-polarised): 26 s on 16 vCPUs (Intel Xeon).", "PBEsol+U single point (10 atoms, 3×3×3 k-mesh, spin-polarised): 8 s on 4 vCPUs (Intel Xeon).", "PBEsol+U single point (10 atoms, 3×3×3 k-mesh, spin-polarised): 7 s on 16 vCPUs (Intel Xeon).", "PBEsol+U search for the lowest filling of the orbitals (10 atoms, 3×3×3 k-mesh, spin-polarised, light settings): 36 s on 4 vCPUs (Intel Xeon).", "HSE06 single point with band energies (10 atoms, 4×4×4 k-mesh, bands at 2 k-points, spin-polarised): 43 s on 16 vCPUs (Intel Xeon).", "Together these used 23 vCPU-minutes."]}}